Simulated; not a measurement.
{"material": "amorphous Si₅₉C₄₁ at 2.348 g/cm³", "family": "covalent amorphous films", "design": {"base": "C", "second": "Si", "second_percent": 59, "third": null, "third_percent": 0, "fourth": null, "fourth_percent": 0, "packing": 93}, "nominal_atomic_percent": {"C": 41.0, "Si": 59.0}, "method": "One cell of this glass, which learned potentials quenched from the melt and DFT then relaxed. One cell's values scatter about the glass's. Springs hindered gas molecules from forming while it was hot, and where there is Si they also hinder any O from bonding to C or H. The density is an input. So fast a quench leaves far more dangling bonds than a real film has, and the composition may really crystallise or unmix. VASP then calculated the cells in r²SCAN+rVV10 at one k-point, without spin. A cell counts as relaxed if no force is over 0.15 eV/Å. A learned potential proposes how the ions follow a strain or a field, and directions in which it slides are pinned. That can leave one cell's modulus a fifth too high. The moduli are Voigt's averages, an upper bound. Neighbours are counted within 0.4 Å of the sum of their covalent radii but not across four-membered rings, and their means are over the atoms other than hydrogen. The mean bond length averages each kind of bond's median, and leaves out bonds to hydrogen. The formation energy is from the elements' crystals and molecules, whose runs had their own cutoff and k-meshes, with no correction. The electrons' responses are plain r²SCAN's. The spectrum is of independent electrons on a finer mesh, with the empty bands raised by HSE06's shift. The index is at 633 nm, from ε∞ in a finite field, with that spectrum's dispersion. A defect's absorption can pull a cell's index below √ε∞.", "check_against_measurements": {"summary": "Against measurements on deposited films, at their measured densities, this method's mean error, and its root-mean-square error in a change, were: Young's modulus 15% high and 31% (9 cases, and 4 with no value); index 31% high and 76% (10 cases, and 7 with no value); dielectric constant κ 4% low and 23% (13 cases, and 1 with no value). Over amorphous materials of all sorts, they were 1% high and 2% for 50 bond lengths, and 1% high and 13% for 53 coordination numbers. The index did no better than predicting no change. No formation energy or thermal conductivity was compared.", "properties": {"Young's modulus": {"bar": "missed, with an error in a change of 31%, against a bar of 22% and 143% for predicting no change", "least_change_taken_as_resolved": "37%"}, "dielectric constant κ": {"bar": "missed, with an error in a change of 23%, against a bar of 15% and 40% for predicting no change", "least_change_taken_as_resolved": "27%"}, "mean bond length": {"bar": "missed, with an error in a change of 2.7% among films, against a bar of 2% and 22% for predicting no change", "least_change_taken_as_resolved": "4%"}, "mean coordination number": {"bar": "missed, with an error in a change of 13% (15% among films), against a bar of 10% and 69% for predicting no change", "least_change_taken_as_resolved": "17%"}}, "failed": {"refractive index": "an error in a change of 76%, against a bar of 3.5% and 18% for predicting no change"}}, "atoms_in_the_cell": {"C": 41, "Si": 59}, "density_g_per_cm3": 2.348, "youngs_modulus_gpa": 165.705, "mean_coordination": 3.8, "mean_bond_length_angstrom": 2.011, "formation_energy_ev_per_atom": 0.323, "pressure_gpa": -7.842, "static_dielectric_constant": 13.894, "refractive_index": 3.322, "bulk_modulus_gpa": 80.217, "shear_modulus_gpa": 71.689, "electronic_dielectric_constant": 9.705, "hse06_gap_between_levels_at_gamma_ev": 0.795, "failures": [], "structure_from_the_learned_potential": {"cubic_cell_side_angstrom": 11.498, "positions_angstrom": {"C": [[10.856, 9.199, 9.164], [2.758, 0.744, 5.424], [9.05, 0.257, 3.34], [10.441, 10.36, 6.121], [8.597, 7.918, 7.007], [11.27, 3.954, 5.624], [3.944, 3.765, 7.745], [1.758, 0.135, 4.771], [8.129, 8.909, 4.286], [5.55, 2.116, 6.263], [11.165, 7.232, 6.793], [7.977, 3.338, 3.496], [4.583, 7.283, 8.799], [10.197, 10.666, 0.5], [1.869, 8.926, 5.433], [10.809, 9.007, 3.317], [5.609, 5.433, 6.108], [9.022, 7.077, 10.141], [8.956, 1.8, 6.128], [3.662, 3.998, 4.489], [1.543, 10.921, 7.675], [4.868, 6.157, 0.526], [1.175, 6.47, 4.234], [3.929, 6.738, 3.43], [4.725, 10.799, 6.137], [8.729, 8.068, 1.662], [6.564, 8.416, 10.986], [3.425, 8.575, 11.184], [0.185, 7.918, 0.509], [9.698, 6.116, 4.217], [7.031, 11.333, 0.527], [6.881, 6.33, 3.249], [6.139, 10.248, 8.908], [1.612, 10.501, 10.991], [2.426, 5.871, 9.519], [5.45, 9.019, 2.064], [2.208, 9.3, 2.44], [8.493, 4.915, 6.243], [2.839, 6.248, 6.463], [9.616, 0.537, 9.095], [5.409, 8.01, 5.719]], "Si": [[6.583, 5.639, 1.388], [3.901, 8.652, 3.087], [9.605, 10.203, 4.301], [4.243, 0.968, 2.729], [10.084, 0.52, 7.103], [7.17, 8.305, 2.778], [6.864, 3.341, 2.005], [6.442, 10.664, 7.048], [7.228, 1.479, 6.969], [5.047, 8.044, 0.461], [9.691, 3.549, 6.462], [10.685, 3.709, 9.068], [3.549, 5.711, 1.806], [0.888, 10.427, 5.975], [8.688, 1.798, 4.199], [0.77, 3.499, 7.099], [8.304, 1.898, 9.314], [0.617, 5.571, 10.114], [4.705, 3.813, 5.994], [7.254, 8.741, 5.949], [4.57, 2.025, 7.982], [1.077, 8.42, 3.735], [0.986, 6.181, 0.894], [4.183, 3.489, 2.824], [8.83, 0.146, 1.471], [9.439, 7.728, 3.436], [4.579, 6.802, 6.938], [4.61, 0.894, 5.107], [1.797, 8.954, 0.61], [9.623, 10.397, 10.109], [11.306, 5.351, 4.525], [2.871, 5.71, 4.597], [2.887, 7.826, 9.488], [4.334, 5.753, 10.124], [1.207, 9.779, 9.192], [3.549, 10.513, 11.07], [1.315, 7.266, 6.071], [6.078, 8.311, 9.192], [5.389, 10.859, 1.351], [5.492, 4.045, 8.902], [2.531, 4.954, 7.806], [9.581, 6.517, 6.194], [10.283, 8.77, 7.308], [2.042, 11.289, 2.806], [7.017, 5.219, 7.352], [7.971, 7.135, 8.593], [3.267, 11.462, 7.221], [11.177, 1.508, 9.855], [0.38, 0.137, 0.359], [8.156, 5.055, 4.215], [7.973, 7.255, 0.13], [7.589, 1.707, 0.271], [0.755, 1.206, 7.823], [10.793, 7.544, 10.209], [5.52, 6.516, 4.492], [4.612, 11.33, 9.161], [7.263, 10.136, 10.551], [10.382, 8.995, 1.433], [4.054, 9.281, 5.275]]}}, "structure_relaxed_by_dft": {"cubic_cell_side_angstrom": 11.498, "positions_angstrom": {"C": [[10.821, 9.19, 9.156], [2.781, 0.764, 5.54], [9.091, 0.247, 3.316], [10.449, 10.347, 6.095], [8.597, 7.919, 6.978], [11.289, 3.94, 5.619], [3.922, 3.765, 7.812], [1.791, 0.149, 4.831], [8.131, 8.916, 4.27], [5.551, 2.12, 6.34], [11.173, 7.228, 6.825], [8.077, 3.336, 3.435], [4.566, 7.285, 8.802], [10.199, 10.639, 0.475], [1.89, 8.917, 5.425], [10.818, 9.0, 3.294], [5.572, 5.414, 6.084], [8.977, 7.028, 10.109], [8.976, 1.782, 6.108], [3.569, 4.017, 4.56], [1.523, 10.86, 7.691], [4.852, 6.151, 0.548], [1.161, 6.486, 4.205], [3.922, 6.739, 3.444], [4.739, 10.776, 6.154], [8.73, 8.049, 1.647], [6.55, 8.412, 10.978], [3.421, 8.591, 11.169], [0.187, 7.911, 0.478], [9.717, 6.112, 4.217], [7.052, 11.333, 0.535], [6.887, 6.325, 3.242], [6.119, 10.27, 8.905], [1.603, 10.515, 10.987], [2.403, 5.889, 9.572], [5.452, 9.027, 2.066], [2.224, 9.329, 2.444], [8.476, 4.91, 6.225], [2.824, 6.272, 6.499], [9.615, 0.503, 9.063], [5.413, 8.007, 5.719]], "Si": [[6.587, 5.645, 1.404], [3.912, 8.668, 3.095], [9.616, 10.183, 4.288], [4.287, 0.969, 2.815], [10.13, 0.499, 7.072], [7.177, 8.315, 2.773], [7.26, 3.385, 1.82], [6.459, 10.66, 7.057], [7.251, 1.468, 6.956], [5.039, 8.062, 0.458], [9.684, 3.542, 6.426], [10.539, 3.658, 9.056], [3.526, 5.742, 1.832], [0.895, 10.407, 5.971], [8.757, 1.765, 4.185], [0.736, 3.509, 7.134], [8.332, 1.879, 9.262], [0.528, 5.552, 10.013], [4.662, 3.792, 6.071], [7.256, 8.744, 5.937], [4.766, 2.128, 8.19], [1.087, 8.431, 3.727], [1.016, 6.227, 0.793], [3.778, 3.447, 2.902], [8.841, 0.086, 1.448], [9.445, 7.719, 3.422], [4.58, 6.807, 6.94], [4.614, 0.901, 5.187], [1.799, 8.984, 0.614], [9.604, 10.373, 10.086], [11.32, 5.344, 4.527], [2.843, 5.77, 4.639], [2.862, 7.838, 9.487], [4.336, 5.779, 10.125], [1.169, 9.757, 9.198], [3.539, 10.534, 11.051], [1.312, 7.289, 6.105], [6.054, 8.339, 9.171], [5.373, 10.865, 1.33], [5.568, 4.126, 8.936], [2.516, 4.971, 7.838], [9.592, 6.521, 6.186], [10.272, 8.771, 7.292], [2.062, 11.317, 2.872], [7.001, 5.25, 7.337], [7.928, 7.144, 8.547], [3.243, 11.372, 7.24], [11.152, 1.48, 9.835], [0.357, 0.139, 0.345], [8.174, 5.071, 4.214], [7.966, 7.25, 0.101], [7.679, 1.649, 0.169], [0.785, 1.177, 7.841], [10.732, 7.532, 10.148], [5.522, 6.508, 4.492], [4.595, 11.418, 9.166], [7.253, 10.125, 10.544], [10.379, 8.982, 1.417], [4.044, 9.271, 5.278]]}}, "run_times": ["melt and quenches on learned NEPs in LAMMPS, and an anneal on PET-MAD-S 1.6, 6 runs (100 atoms): 4,327 to 4,579 s each on 4 vCPUs (AMD EPYC).", "r²SCAN+rVV10 relaxation in VASP, 5 runs (100 atoms): 470 to 1,091 s each on 16 vCPUs (AMD EPYC, Intel Xeon).", "r²SCAN response to a field in VASP, 3 runs (100 atoms): 1,605 to 2,665 s each on 16 vCPUs (AMD EPYC, Intel Xeon).", "r²SCAN+rVV10 force constants in VASP, 3 runs (100 atoms): 736 to 941 s each on 16 vCPUs (AMD EPYC).", "r²SCAN+rVV10 elastic constants in VASP, 5 runs (100 atoms): 735 to 1,996 s each on 16 vCPUs (AMD EPYC, Intel Xeon).", "HSE06 levels in VASP, 3 runs (100 atoms): 80 to 137 s each on 16 vCPUs (AMD EPYC, Intel Xeon).", "r²SCAN optical spectrum in VASP, 3 runs (100 atoms): 417 to 439 s each on 16 vCPUs (AMD EPYC)."]}